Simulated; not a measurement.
{"formula": "Ac2PH2Cl", "space_group": "P-3m1", "property": "band gap under pressure", "method": {"name": "r²SCAN, from cells of slightly less and more volume with the shape and atoms relaxed, at 0 K", "program": "dft", "known_error": "In our tests of r²SCAN on nine mostly stiff crystals without moments, the gap's dE/d ln V was on average 1.0 eV from the measured one and its dE/dP 7 meV per GPa, though a soft crystal's error per GPa can be many times that."}, "notes": ["The slopes leave out spin–orbit coupling, which can change them.", "The remaining notes are on the crystal's structure and ground state.", "The gap in r²SCAN is typically 20 to 30% too narrow, by our tests."], "structure": {"cell": {"a": 4.288, "c": 8.049}, "sites": [["Ac", "2d", "1/3", "2/3", 0.2313], ["P", "1a", 0, 0, 0], ["H", "2d", "1/3", "2/3", 0.7256], ["Cl", "1b", 0, 0, 0.5]], "relaxed_in": "r²SCAN", "starting_structure": "a calculated one from the Alexandria database"}, "values": {"gap_slope_with_pressure_meV_per_GPa": -31.4, "gap_slope_with_log_volume_eV": 1.65, "least_direct_gap_slope_with_log_volume_eV": 1.65, "hydrostatic_bulk_modulus_GPa": 52.6}, "ground_state": {"method": "r²SCAN", "program": "dft", "energy_above_hull_meV_per_atom": 0, "band_gap_eV": 1.87, "band_gap_with_spin_orbit_eV": 1.86, "magnetic_order": "none"}, "notes_on_the_results": {"notes": ["With 2% less and more volume (steps of 0.02 in ln V), and the shape and atoms relaxed, the pressure changes by +1.10 and −1.00 GPa, which is a bulk modulus of 52.6 GPa. Each 1% of volume changes a by 0.20% and c by 0.59%.", "The r²SCAN gap changes by −32 meV when squeezed and by +34 meV when stretched, so dE/d ln V is 1.65 eV and dE/dP is −31.4 meV per GPa.", "The gap stays direct, so the least direct gap has nearly the same slope."]}, "run_times": {"this_property": ["r²SCAN relaxation in a fixed cell, 5 runs (6 atoms, 375 k-points): from 9 s (1 step) to 60 s (5 steps) on 4 vCPUs, summing to 2.1 min.", "r²SCAN single point with band energies, 3 runs (6 atoms, 81 k-points, bands at 46 k-points): 7 to 10 s each on 4 vCPUs, summing to 25 s.", "Together these used 10 vCPU-minutes."]}}